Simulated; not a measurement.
{"formula": "Ag2RhCl6", "space_group": "R-3", "property": "magnetic ground state among collinear orders", "method": {"name": "r²SCAN+rVV10", "program": "dft", "known_error": "On oxides and halides that come out as metals without a U in our tests, it told rightly whether a magnet has a net moment or is an antiferromagnet in 25 of 44, and gave moments to 32 of 38 that have no magnetic order. Its competing phases and elements may have used any of our builds. Put on one zero, their energies agreed within 0.13 meV per atom in nine of ten, but about one magnetic run in fifty ended in another state."}, "notes": ["The moments are spins alone, and a site's is that within a sphere whose radius is about 0.4 of its atom's shortest bond.", "Without a U, r²SCAN+rVV10 can turn an insulating oxide or halide with moments into a metal.", "r²SCAN+rVV10 can give a metal moments that are too large, or that the real one lacks, and can choose the wrong order."], "caution": "Some of these results are doubtful; see the notes after them.", "structure": {"cell": {"a": 6.507, "c": 16.279}, "sites": [["Ag", "6c", 0, 0, 0.3255], ["Rh", "3a", 0, 0, 0], ["Cl", "18f", 0.0146, 0.3005, 0.0828]], "relaxed_in": "r²SCAN+rVV10", "starting_structure": "a calculated one, made by putting other elements into a structure from the Materials Project or the Crystallography Open Database and relaxing it with the learned potential PET-OMat"}, "values": {"magnetic_order": "ferromagnetic", "kind_of_order_is_decided_in_this_method": true, "net_moment_μB_per_formula_unit": 1.0, "magnetisation_T": 0.058, "site_moments_μB": {"Ag": 0.16, "Rh": 0.15, "Cl": 0.07}, "spin_polarisation_at_fermi_level_percent": -85, "whole_band_gap_of_the_insulating_spin_eV": 1.9, "list_of_orders": [{"order": "parallel spins", "energy_meV_per_magnetic_atom": 0}, {"order": "no moments", "energy_meV_per_magnetic_atom": 8.4}]}, "ground_state": {"method": "r²SCAN+rVV10", "program": "dft", "energy_above_hull_meV_per_atom": 24}, "notes_on_the_results": {"notes": ["By their coarse meshes of k-points, the list's energies can be several meV off.", "The polarisation is averaged over about 0.1 eV, and is negative since it favours the minority spin.", "This is the lowest state found from 20 collinear starts. The list's distances and energies, per Ag or Rh atom, are from rougher runs with fewer k-points, on the structure relaxed from parallel spins. With the two compared states relaxed and with the full k-points, the best other state lies 7.8 meV per Ag or Rh atom higher.", "The Ag ions lie on a symmetry axis and, by a rough count from the net moment, may have their d level partly filled. Uniform strains that split it led to no clearly lower state, but no run started from a Jahn–Teller distortion that alternates from ion to ion. So r²SCAN+rVV10 could have missed a gap that needs such a distortion, or an order of the orbitals or charges.", "It is a half-metal, with its gap in the majority spin. The polarisation's average reaches an edge of that gap, so the polarisation isn't a half-metal's 100% in the other spin, and the crystal may only be near one."]}}